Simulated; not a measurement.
{"formula": "LaMg4Ir2", "space_group": "P4_2/mnm", "property": "Bader charges", "method": {"name": "r²SCAN, with Bader's analysis of the density", "program": "our DFT code", "known_error": "In our tests on over 100 crystals, our DFT code's and VASP's mean charges of an element differed by 0.01 e in the median, and by about 0.3 e at most, in perchlorates, where our DFT code's match a calculation with all the electrons."}, "notes": ["A Bader charge is not an oxidation state: in a salt it's usually smaller, and in an alloy it also counts how the atoms share the space.", "Our own script averages the atoms' charges, and gives any maximum of the density on a bond between two like atoms of a non-metal or metalloid to those atoms.", "Electrons between the atoms, as in an electride, count as an atom's unless the density has a maximum there.", "The values leave out spin–orbit coupling."], "structure": {"cell": {"a": 8.391, "c": 4.048}, "sites": [["La", "2a", 0, 0, 0], ["Mg", "8i", 0.1626, 0.5995, 0], ["Ir", "4f", 0.3102, 0.3102, 0]], "relaxed_in": "r²SCAN", "starting_structure": "a calculated one from the Alexandria database"}, "values": {"mean_charges_e": {"La": 1.47, "Mg": 1.42, "Ir": -3.57}, "mean_basin_volumes_Å3": {"La": 22.3, "Mg": 7.4, "Ir": 45.2}}, "ground_state": {"method": "r²SCAN", "program": "our DFT code", "energy_above_hull_meV_per_atom": 43, "magnetic_order": "none"}, "run_times": {"this_property": ["Our DFT code, r²SCAN single point with Bader charges (14 atoms, 300 k-points): 41 s on 4 vCPUs (Intel Xeon)."]}}